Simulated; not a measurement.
{"material": "amorphous As₁₃Se₄₁S₃₁Te₁₅", "nominal_atomic_percent": {"As": 13.0, "S": 31.0, "Se": 41.0, "Te": 15.0}, "how_its_cells_were_made": "A learned potential (a NEP) cooled 6 melts of about 100 atoms (starting temperature 1200 K) at 0.7 K/ps, under 0.3 GPa, and another, PET-MAD, annealed them. VASP, in r²SCAN+rVV10 without spin, then relaxed each glass's atoms and volume at 0 K. The melts were cooled under a load, which was chosen to bring six trial glasses near their measured densities. So fast a quench leaves more disorder than a real glass has, and the composition may really crystallise or unmix.", "cell": "Number 2 of 5. One cell's values scatter about the glass's.", "atoms_in_the_cell": {"As": 14, "S": 32, "Se": 42, "Te": 15}, "structure": {"method": "A learned potential's quench, last relaxed in r²SCAN+rVV10 by our DFT code.", "cubic_cell_side_angstrom": 14.52, "positions_angstrom": {"As": [[13.46, 1.47, 0.03], [1.29, 11.65, 2.89], [8.8, 5.57, 6.46], [4.34, 14.31, 6.0], [14.25, 8.46, 2.69], [5.26, 5.96, 6.21], [8.17, 8.94, 9.79], [13.1, 11.42, 8.55], [7.01, 7.67, 13.77], [12.84, 9.61, 11.65], [4.91, 10.85, 6.27], [13.54, 5.24, 4.82], [12.93, 5.53, 1.41], [10.3, 14.11, 5.09]], "S": [[14.23, 10.0, 9.94], [6.24, 1.41, 2.57], [8.24, 2.31, 12.29], [4.31, 12.37, 4.75], [6.51, 0.46, 5.73], [8.6, 12.56, 6.9], [11.11, 0.27, 7.12], [7.53, 8.37, 7.68], [13.83, 12.2, 1.87], [5.41, 12.81, 13.73], [8.96, 0.57, 11.51], [13.75, 13.3, 9.76], [2.6, 1.6, 3.68], [0.55, 4.22, 6.23], [0.2, 11.0, 4.83], [6.41, 7.91, 10.69], [5.08, 3.21, 11.4], [0.33, 4.36, 13.64], [2.97, 2.31, 8.38], [8.11, 11.14, 5.65], [6.24, 2.1, 4.51], [2.32, 2.32, 1.8], [12.86, 2.77, 9.37], [7.15, 5.75, 4.96], [0.02, 2.02, 10.12], [10.96, 11.28, 9.17], [14.4, 9.68, 13.3], [7.41, 11.14, 9.56], [7.45, 11.74, 11.48], [0.27, 6.89, 1.25], [5.4, 11.89, 12.01], [13.25, 3.19, 13.08]], "Se": [[8.78, 13.38, 2.35], [11.68, 12.1, 5.17], [10.12, 8.02, 1.04], [1.12, 0.02, 4.21], [1.77, 9.55, 1.91], [0.45, 7.03, 8.52], [5.52, 3.81, 7.3], [11.65, 6.82, 2.94], [9.87, 3.83, 5.14], [11.81, 1.04, 3.71], [4.48, 13.36, 8.16], [11.41, 7.27, 8.7], [7.48, 4.54, 8.34], [13.86, 7.63, 12.54], [3.74, 4.94, 4.58], [8.7, 9.3, 13.79], [1.38, 9.31, 5.58], [6.11, 1.94, 12.87], [9.07, 9.14, 6.27], [2.7, 10.24, 7.3], [1.73, 6.01, 6.78], [5.06, 8.94, 14.49], [1.6, 13.59, 0.04], [11.92, 4.08, 6.25], [3.76, 6.35, 2.71], [5.82, 10.63, 1.4], [11.3, 13.15, 14.26], [6.58, 9.38, 3.28], [11.9, 14.22, 10.52], [8.36, 1.18, 1.98], [10.35, 4.24, 0.15], [10.98, 12.2, 11.25], [11.11, 1.02, 14.21], [9.05, 12.68, 0.13], [13.77, 3.81, 2.9], [8.1, 4.19, 0.77], [14.51, 14.38, 13.05], [8.08, 0.24, 9.49], [2.97, 9.23, 11.11], [1.19, 1.02, 8.49], [4.74, 9.0, 4.67], [5.23, 5.3, 1.26]], "Te": [[13.11, 8.08, 6.99], [3.1, 7.08, 12.48], [10.08, 4.64, 10.64], [4.72, 1.13, 9.63], [12.47, 10.26, 1.43], [13.68, 1.17, 5.39], [7.57, 6.59, 1.68], [9.32, 1.75, 7.83], [10.52, 10.51, 3.59], [3.46, 0.77, 0.27], [12.69, 5.35, 9.93], [4.52, 8.55, 9.2], [2.54, 5.32, 10.43], [10.26, 6.15, 12.97], [2.48, 3.55, 12.58]]}}, "density": {"method": "The volume that VASP's r²SCAN+rVV10 gave after the learned potential's quench.", "known_error": "It was about 4% under the measured density in 32 chalcogenide glasses and films.", "g_per_cm3": 3.96}, "thermal_conductivity": {"method": "Calculated by the harmonic theory of Allen and Feldman, in r²SCAN+rVV10 without spin, by our plane-wave PAW DFT code. That relaxed the cell's atoms again at its volume, to 0.003 eV/Å, and found its force constants by perturbation theory, at 300 eV and Γ. They were interpolated to 4×4×4 wavevectors. The long-ranged forces of the Born charges are left out in this cell, where the filled and empty levels at that k-point, which may be a defect's, lie within 0.5 eV, and the levels there are smeared by 0.05 eV. A mode's diffusivity sums its couplings to the others by the heat flux, and we gave that sum's delta function a Gaussian's standard deviation of 0.38 meV, which is four spacings of the lower half of the modes. The modes have Bose–Einstein statistics, and the structure is frozen at every temperature. Anharmonicity, the long free paths of sound waves, any electrons' heat and a film's interfaces are left out.", "known_error": "It usually reads low, and it failed its check on changes. For about 35 chalcogenide glasses and films at room temperature, it gave a median of about 0.75 of the measured value, and 0.6 to 1.15 for eight in ten. Most bulk selenides read about 0.7, as did Ge₂Sb₂Te₅, the best-measured film, while one laboratory's films and two Te-rich glasses mostly read high. It followed the changes among bulk Ge–Ga–Se glasses, but among like tellurides it did worse than assuming none. Other temperatures are unchecked, and many such glasses soften or crystallise below 600 K.", "at_300_k_w_per_m_k": 0.131, "along_x_y_and_z_at_300_k_w_per_m_k": [0.139, 0.13, 0.124], "by_temperature_w_per_m_k": {"100 K": 0.122, "150 K": 0.127, "200 K": 0.129, "250 K": 0.13, "300 K": 0.131, "400 K": 0.131, "500 K": 0.132, "600 K": 0.132}}, "notes_on_the_results": {"remarks": ["One melt gave no relaxation. The relaxation stalled."]}, "run_times": ["r²SCAN+rVV10 relaxation, perturbation theory and Allen–Feldman sums in our DFT code (103 atoms): 975 s on 16 vCPUs (AMD EPYC)."]}